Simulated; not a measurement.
{"formula": "GaP", "crystal": "GaP", "space_group": "F-43m", "property": "how much a point defect lowers the lattice thermal conductivity", "of": {"defect": "C on Ga's site", "site": "4a (0, 0, 0)", "charge": 1, "unpaired_electrons": 0, "guest's_distance_from_that_site_in_r²SCAN_Å": 0.0, "masses_amu": {"C": 12.0, "Ga": 69.7}, "1e20_per_cm3_as_percent_of_the_atoms": 0.2}, "series": ["Defects on Ga's site in GaP, at a charge of +1, as scatterers of heat", "C on Ga's site in GaP, at each charge, as a scatterer of heat", "C on Ga's site in different crystals, at a charge of +1, as a scatterer of heat"], "method": {"programs": "VASP 6.6.1 for the forces, phono3py 4.13 for three-phonon scattering and the Boltzmann equation, FourPhonon 1.3 for four-phonon scattering, and our own scripts for the sum over the three lowest branches, isotope scattering (by Tamura's formula), relaxations, force constants and T-matrix", "steps": ["The defect's spin and starting structure were taken from a separate search of ours in VASP, among several structures.", "It was relaxed in r²SCAN in supercells of 64 and 216 sites, and from r²SCAN's structure in HSE06 and in PBEsol in 64, each at that method's own lattice constants, in a uniform background charge. Since one k-point can distort a defect in the small supercell, r²SCAN relaxed it there with 4 symmetric ones, and the force that one alone then leaves was taken out of the other two methods' relaxations. Its distances and stretching constants are given for the large supercell in r²SCAN, and for the small one in the other two.", "In each of those, force constants were calculated for the guest and its first neighbours, and for any far-moved or spin-bearing atoms and their neighbours, by moves of ±0.02 Å, with symmetry used for equivalent atoms. HSE06 and PBEsol take the change from the small supercell to the large one from r²SCAN. Further out, to about 11 Å, the change in the force constants comes from the defect's strain and the pure crystal's third-order constants.", "Each phonon's rate of scattering is the T-matrix's, which holds to all orders for one defect in an endless crystal (after Mingo and others, 2010). It's averaged over the defect's orientations, multiplied by the concentration, and added to the phonon's other rates. A rate that is given for a frequency is a weighted mean over the phonons within about 12% of it, each scaled to it as the fourth power (or within about 20% and as the square, for the pure crystal's). So near a sharp resonance it can be far from the rate at that very frequency. Mass and bonds interfere, so their separate parts don't add up to the whole. A resonance here is a frequency at which one scattering channel's phase shift rises through an odd multiple of π/2, where that channel scatters as strongly as it can. It may be sharp or very broad, and is counted only if the shift goes on by at least 0.1π before it falls back. The shifts are found with the crystal's spectrum smoothed over about 0.2% of its highest frequency, so a resonance that needs a sharper feature of that spectrum, such as a flat band's edge, isn't counted. In 200 tests on coarser grids of frequencies and wavevectors, 96% gave the same result within 3%. In the others the lowest resonance moved by up to 60%, or was found on only one grid.", "The pure crystal was relaxed in each method, at 0 K and with no thermal expansion. HSE06's was relaxed in r²SCAN with the hybrid's change in the forces and stress added, as found in a supercell of 64 atoms.", "Its harmonic force constants come from moving each atom by ±0.02 Å, in r²SCAN in a supercell of 216 atoms. HSE06's and PBEsol's are those, plus the method's own difference from r²SCAN in 64 atoms. Each supercell has one k-point, away from Γ, and a cutoff of 420 eV. The host's Ga has its d shell in the PAW core. The dipoles' long-range part has VASP's Born charges in PBEsol, and the electronic permittivity in r²SCAN from our DFT code. It's multiplied by 1.02 in HSE06 and 0.89 in PBEsol, as fitted to their distant force constants.", "Its third- and fourth-order constants were fitted to the forces in small, randomly shaken supercells, in r²SCAN and in PBEsol. HSE06 has no fit of its own. It takes r²SCAN's, with the third order multiplied by 1.01, the ratio of the two methods' cubic forces in one shaken supercell.", "The conductivity is the lattice's alone, with three-phonon, four-phonon and natural isotope scattering, and is a mean over directions unless one is named. Relaxation times were summed over a mesh of 29,791 wavevectors, except in the three lowest branches, which our own script summed over 6,000 distinct ones that crowd towards Γ. There the three- and four-phonon rates are interpolated, with the three-phonon ones near Γ calculated on meshes two and four times as fine. For longer waves than were calculated, both are taken to fall as the square of the frequency. What the full solution of the Boltzmann equation adds to the relaxation times' result was taken from a mesh of 9,261 wavevectors, and the tunnelling between branches was added."], "known_error": "This method missed our pass mark against measurements at 300 K. For 11 impurities that give few free carriers, r²SCAN's added thermal resistivity is typically off by a factor of 1.6, either way, where the mark was 1.5. The worst three are off by 2.5 to 3, and the conductivity itself typically by 22%. Of 21 pairs of their samples that differ clearly, 15 are in the right order. A twelfth impurity gave no result. It's much worse for dopants that give free carriers. For five in Si, 3C-SiC and GaN, the measured added resistivity is typically four times r²SCAN's, and can be far more, probably because the carriers' own scattering is left out. So these values aren't those of a crystal with that many free carriers. The change in the force constants is cut off beyond the nearest atoms, in every method alike. Against r²SCAN's own forces for a frozen sound wave, on ten dopants, that put the bonds' part of the scattering off by about 10% in the middle of the acoustic band, and by a typical factor of 1.5 (2.7 at worst) at the lowest frequencies tested, either way. Against published calculations of 12 defects, r²SCAN's added resistivity is within 40% for nine. For three shallow dopants it's about two to four times smaller than theirs, which we haven't explained."}, "results": {"r²SCAN": {"mean_conductivity_at_300_K_without_free_carriers_W_per_m_K": {"pure": 103, "1e17 per cm³": 103, "1e18 per cm³": 102, "1e19 per cm³": 93.1, "1e20 per cm³": 58.1, "1e21 per cm³": 23.5}, "defects_per_cm3_that_lower_it_by": {"a tenth": 1.1e+19, "half": 1.4e+20}, "with_1e20_defects_per_cm3": {"fall_at_300_K_percent": 43, "added_thermal_resistivity_at_300_K_m_K_per_kW": 7.5, "conductivity_at_300_K_with_part_of_the_scattering_W_per_m_K": {"the change of mass alone": 70.7, "the change of the bonds alone": 68.2}, "other_conductivities_W_per_m_K": {"at 200 K": {"pure": 173, "with_defects": 83.2}, "at 400 K": {"pure": 71.1, "with_defects": 45.1}, "at 600 K": {"pure": 42.1, "with_defects": 30.9}, "with boundaries that limit free paths to 20 nm, at 300 K": {"pure": 8.03, "with_defects": 6.39}, "with boundaries that limit free paths to 100 nm, at 300 K": {"pure": 22.3, "with_defects": 14.7}, "with boundaries that limit free paths to 1000 nm, at 300 K": {"pure": 58.9, "with_defects": 33.4}}, "below_which_half_of_the_heat_is_carried_by_relaxation_times_at_300_K": {"frequency_THz": {"pure": 2.1}, "free_path_nm": {"pure": 770}}, "mean_scattering_rates_of_phonons_at_300_K_per_ns": {"0.5 THz": {"by_the_defects": 0.0091, "by_their_mass_alone": 0.0061, "by_their_bonds_alone": 0.0028, "in_the_pure_crystal": 0.77}, "1 THz": {"by_the_defects": 0.16, "by_their_mass_alone": 0.1, "by_their_bonds_alone": 0.051, "in_the_pure_crystal": 5.0}, "1.5 THz": {"by_the_defects": 1.0, "by_their_mass_alone": 0.54, "by_their_bonds_alone": 0.39, "in_the_pure_crystal": 3.6}, "2 THz": {"by_the_defects": 4.6, "by_their_mass_alone": 1.9, "by_their_bonds_alone": 2.6, "in_the_pure_crystal": 3.9}, "3 THz": {"by_the_defects": 35, "by_their_mass_alone": 15, "by_their_bonds_alone": 31, "in_the_pure_crystal": 28}, "4 THz": {"by_the_defects": 81, "by_their_mass_alone": 63, "by_their_bonds_alone": 73, "in_the_pure_crystal": 160}}}, "lowest_resonance": "none up to 4.2 THz, below which over 90% of the pure crystal's heat is carried", "the_guest's_neighbours": [{"to": "4 P", "distance_Å": 1.99, "stretching_constant_eV_per_Å2": 4.0}], "Ga's_neighbours_in_the_pure_crystal": [{"to": "4 P", "distance_Å": 2.37, "stretching_constant_eV_per_Å2": 6.4}], "principal_stiffnesses_against_moving_that_atom_alone_eV_per_Å2": {"C": [12.1, 12.1, 12.1], "Ga in the pure crystal": [10.9, 10.9, 10.9]}}, "HSE06": {"mean_conductivity_at_300_K_without_free_carriers_W_per_m_K": {"pure": 113, "1e17 per cm³": 113, "1e18 per cm³": 112, "1e19 per cm³": 101, "1e20 per cm³": 60.8, "1e21 per cm³": 24.2}, "defects_per_cm3_that_lower_it_by": {"a tenth": 9.5e+18, "half": 1.2e+20}, "with_1e20_defects_per_cm3": {"fall_at_300_K_percent": 46, "added_thermal_resistivity_at_300_K_m_K_per_kW": 7.6, "conductivity_at_300_K_with_part_of_the_scattering_W_per_m_K": {"the change of mass alone": 75.9, "the change of the bonds alone": 72.1}, "other_conductivities_W_per_m_K": {"at 200 K": {"pure": 189, "with_defects": 86.6}, "at 400 K": {"pure": 78.3, "with_defects": 47.5}, "at 600 K": {"pure": 46.7, "with_defects": 33.0}, "with boundaries that limit free paths to 20 nm, at 300 K": {"pure": 8.41, "with_defects": 6.59}, "with boundaries that limit free paths to 100 nm, at 300 K": {"pure": 23.6, "with_defects": 15.1}, "with boundaries that limit free paths to 1000 nm, at 300 K": {"pure": 63.2, "with_defects": 34.3}}, "below_which_half_of_the_heat_is_carried_by_relaxation_times_at_300_K": {"frequency_THz": {"pure": 2.1}, "free_path_nm": {"pure": 840}}, "mean_scattering_rates_of_phonons_at_300_K_per_ns": {"0.5 THz": {"by_the_defects": 0.0097, "by_their_mass_alone": 0.0059, "by_their_bonds_alone": 0.0035, "in_the_pure_crystal": 0.75}, "1 THz": {"by_the_defects": 0.17, "by_their_mass_alone": 0.097, "by_their_bonds_alone": 0.061, "in_the_pure_crystal": 4.4}, "1.5 THz": {"by_the_defects": 1.1, "by_their_mass_alone": 0.52, "by_their_bonds_alone": 0.44, "in_the_pure_crystal": 3.4}, "2 THz": {"by_the_defects": 4.7, "by_their_mass_alone": 1.8, "by_their_bonds_alone": 2.7, "in_the_pure_crystal": 3.5}, "3 THz": {"by_the_defects": 35, "by_their_mass_alone": 14, "by_their_bonds_alone": 30, "in_the_pure_crystal": 24}, "4 THz": {"by_the_defects": 80, "by_their_mass_alone": 63, "by_their_bonds_alone": 75, "in_the_pure_crystal": 120}}}, "lowest_resonance": "none up to 4.2 THz, below which over 90% of the pure crystal's heat is carried", "the_guest's_neighbours": [{"to": "4 P", "distance_Å": 1.99, "stretching_constant_eV_per_Å2": 4.8}], "Ga's_neighbours_in_the_pure_crystal": [{"to": "4 P", "distance_Å": 2.37, "stretching_constant_eV_per_Å2": 6.7}], "principal_stiffnesses_against_moving_that_atom_alone_eV_per_Å2": {"C": [13.8, 13.8, 13.8], "Ga in the pure crystal": [11.3, 11.3, 11.3]}}, "PBEsol": {"mean_conductivity_at_300_K_without_free_carriers_W_per_m_K": {"pure": 98.3, "1e17 per cm³": 98.2, "1e18 per cm³": 97.1, "1e19 per cm³": 88.2, "1e20 per cm³": 54.2, "1e21 per cm³": 22.7}, "defects_per_cm3_that_lower_it_by": {"a tenth": 9.7e+18, "half": 1.3e+20}, "with_1e20_defects_per_cm3": {"fall_at_300_K_percent": 45, "added_thermal_resistivity_at_300_K_m_K_per_kW": 8.3, "conductivity_at_300_K_with_part_of_the_scattering_W_per_m_K": {"the change of mass alone": 67.0, "the change of the bonds alone": 62.7}, "other_conductivities_W_per_m_K": {"at 200 K": {"pure": 168, "with_defects": 78.6}, "at 400 K": {"pure": 66.4, "with_defects": 41.5}, "at 600 K": {"pure": 38.3, "with_defects": 28.0}, "with boundaries that limit free paths to 20 nm, at 300 K": {"pure": 8.13, "with_defects": 6.29}, "with boundaries that limit free paths to 100 nm, at 300 K": {"pure": 22.0, "with_defects": 13.9}, "with boundaries that limit free paths to 1000 nm, at 300 K": {"pure": 56.3, "with_defects": 30.6}}, "below_which_half_of_the_heat_is_carried_by_relaxation_times_at_300_K": {"frequency_THz": {"pure": 2.0}, "free_path_nm": {"pure": 760}}, "mean_scattering_rates_of_phonons_at_300_K_per_ns": {"0.5 THz": {"by_the_defects": 0.011, "by_their_mass_alone": 0.0074, "by_their_bonds_alone": 0.0033, "in_the_pure_crystal": 0.88}, "1 THz": {"by_the_defects": 0.21, "by_their_mass_alone": 0.12, "by_their_bonds_alone": 0.068, "in_the_pure_crystal": 3.4}, "1.5 THz": {"by_the_defects": 1.4, "by_their_mass_alone": 0.67, "by_their_bonds_alone": 0.62, "in_the_pure_crystal": 3.5}, "2 THz": {"by_the_defects": 7.7, "by_their_mass_alone": 2.6, "by_their_bonds_alone": 5.2, "in_the_pure_crystal": 5.6}, "3 THz": {"by_the_defects": 52, "by_their_mass_alone": 25, "by_their_bonds_alone": 50, "in_the_pure_crystal": 32}, "4 THz": {"by_the_defects": 76, "by_their_mass_alone": 63, "by_their_bonds_alone": 71, "in_the_pure_crystal": 110}}}, "lowest_resonance": "none up to 4 THz, below which over 90% of the pure crystal's heat is carried", "the_guest's_neighbours": [{"to": "4 P", "distance_Å": 1.98, "stretching_constant_eV_per_Å2": 4.3}], "Ga's_neighbours_in_the_pure_crystal": [{"to": "4 P", "distance_Å": 2.37, "stretching_constant_eV_per_Å2": 6.5}], "principal_stiffnesses_against_moving_that_atom_alone_eV_per_Å2": {"C": [12.1, 12.1, 12.1], "Ga in the pure crystal": [10.6, 10.6, 10.6]}}}, "agreement": "At 300 K, 1e20 of these defects per cm³ lower the mean conductivity by 43% in r²SCAN, 46% in HSE06 and 45% in PBEsol. So the methods agree closely on the added resistivity, whose largest value is 1.11 times the smallest. Beside that of the Ga that it replaces, the guest's mean stiffness is 10% higher in r²SCAN, 22% higher in HSE06 and 14% higher in PBEsol. In every method the changes of mass and of the bonds scatter about equally. None of them has a resonance in the range that was searched.", "structure": {"host": {"cell_in_Å": {"r²SCAN": {"a": 5.467}, "HSE06": {"a": 5.463}, "PBEsol": {"a": 5.474}}, "sites_in_r²SCAN": [["Ga", "4a", 0.0, 0.0, 0.0], ["P", "4c", 0.25, 0.25, 0.25]], "starting_structure": "a measured one from the Crystallography Open Database"}, "the_guest's_place_in_r²SCAN_as_fractions_of_the_cell": [0.0, 0.0, 0.0], "nearby_atoms_in_r²SCAN_in_Å_from_the_guest_with_x_along_a_and_y_in_the_plane_of_a_and_b": [["C", 0.0, 0.0, 0.0], ["P", 1.15, 1.15, 1.15], ["P", -1.15, -1.15, 1.15], ["P", -1.15, 1.15, -1.15], ["P", 1.15, -1.15, -1.15], ["Ga", 2.67, 2.67, -0.04], ["Ga", -2.67, -2.67, -0.04], ["Ga", -2.67, -0.04, -2.67], ["Ga", 0.04, 2.67, -2.67], ["Ga", 2.67, -0.04, 2.67], ["Ga", 0.04, -2.67, 2.67], ["Ga", 2.67, -2.67, 0.04], ["Ga", -0.04, -2.67, -2.67], ["Ga", 2.67, 0.04, -2.67], ["Ga", -2.67, 2.67, 0.04], ["Ga", -2.67, 0.04, 2.67], ["Ga", -0.04, 2.67, 2.67]]}, "notes": {"on all the methods": ["These values are for this defect alone, spread at random, with no clusters or precipitates. The higher concentrations may be far more than the crystal can dissolve.", "A charged defect comes with free carriers or with other defects that balance its charge, and their own scattering is left out, as is any heat that carriers conduct. For a shallow dopant, the free carriers can scatter more than the dopant does.", "The charge's pull on the ions is included only within the supercell. In 16 tests in r²SCAN, carrying it on to 11 Å by Coulomb's law typically raised the added resistivity by about 10% (from −4 to +21%), so it's probably a little low here, unless other charges screen that pull. The rates at the lowest frequencies typically rose by half, and at most nearly threefold, while some others fell. In 56 more tests it moved the lowest resonance by over 10% in about a tenth, and at most by a factor of two.", "Spin–orbit coupling is left out.", "In r²SCAN, the added resistivity at 1e20 per cm³ changes by under 0.1% without the finest mesh of wavevectors, by relaxation times.", "The pure crystal's own force constants and scattering rates were calculated once beforehand, in 113 core-hours, which the runs below leave out.", "VASP prints its BRMIX warning once in a charged cell's first, rough run, since that starts from neutral atoms' density. That one is harmless."]}, "run_times": ["r²SCAN relaxation in VASP, 2 runs (64 to 216 atoms): 499 to 800 s each on 32 vCPUs (AMD EPYC).", "r²SCAN relaxation in VASP (64 atoms): 78 s on 16 vCPUs (AMD EPYC).", "r²SCAN force constants in VASP (64 atoms): 552 s on 16 vCPUs (AMD EPYC).", "the change in the force constants, and the supercell's stability, 4 runs: 1 to 2 s each on 4 vCPUs (AMD EPYC).", "r²SCAN force constants in VASP, 3 runs (216 atoms): 867 to 1,821 s each on 32 vCPUs (AMD EPYC, Intel Xeon).", "the T-matrix, and the Boltzmann equation in phono3py, 3 runs: 293 to 428 s each on 16 vCPUs (AMD EPYC, Intel Xeon).", "the scattering's phase shifts, for any resonances, 3 runs: 74 to 101 s each on 16 vCPUs (AMD EPYC).", "HSE06 relaxation in VASP (64 atoms): 499 s on 16 vCPUs (Intel Xeon).", "HSE06 force constants in VASP (64 atoms): 2,356 s on 16 vCPUs (AMD EPYC).", "PBEsol relaxation in VASP (64 atoms): 65 s on 16 vCPUs (Intel Xeon).", "PBEsol force constants in VASP (64 atoms): 272 s on 16 vCPUs (AMD EPYC)."]}